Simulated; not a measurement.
{"material": "amorphous B₅₆Al₁₈Mg₁₈Si₈ oxide", "family": "silicate glasses and oxynitrides", "design": {"base": "B", "second": "Al", "second_percent": 18, "third": "Si", "third_percent": 8, "fourth": "Mg", "fourth_percent": 18, "nitrogen": 0}, "nominal_atomic_percent": {"Al": 7.35, "B": 22.86, "Mg": 7.35, "O": 59.18, "Si": 3.27}, "method": "One cell of this glass, which learned potentials quenched from the melt and DFT then relaxed. One cell's values scatter about the glass's. Springs kept the hot anions from pairing. So fast a quench leaves more disorder than a real glass has, and the composition may really crystallise or unmix. VASP then calculated the cells in r²SCAN+rVV10 at one k-point, without spin. A learned potential proposes how the ions follow a strain or a field, and directions in which it slides are pinned. That can leave one cell's modulus a fifth too high. The moduli are Voigt's averages, an upper bound. Neighbours are counted within 1.32 times the cation's usual distance to its three nearest anions, and their means are over the cations. The mean bond length averages each kind of bond's median. The formation energy is from the elements' crystals and molecules, with no correction. The electrons' responses are plain r²SCAN's. The spectrum is of independent electrons on a finer mesh, with the empty bands raised by HSE06's shift. Tauc's line is fitted where α is 30,000 to 200,000 per cm, and no gap is given where it ends well below the cells' lowest transitions. The index is at 633 nm, from ε∞ in a finite field, with that spectrum's dispersion.", "check_against_measurements": {"summary": "Against measurements on dense films and bulk glasses of oxides and oxynitrides, this method's mean error, and its root-mean-square error in a change, were: density 1% low and 5% (45 cases); Young's modulus 18% low and 21% (29 cases); index 1% high and 3% (34 cases); dielectric constant κ 3% low and 37% (76 cases); Tauc gap 13% low and 23% (31 cases, and 1 with no value). Over amorphous materials of all sorts, they were 1% high and 2% for 50 bond lengths, and 1% high and 13% for 53 coordination numbers. No formation energy or thermal conductivity was compared.", "properties": {"density": {"bar": "met", "least_change_taken_as_resolved": "12%"}, "Young's modulus": {"bar": "missed, with an error in a change of 21% (23% among films), against a bar of 11% and 64% for predicting no change", "least_change_taken_as_resolved": "26%"}, "refractive index": {"bar": "missed, with an error in a change of 4.1% among films, against a bar of 3.5% and 19% for predicting no change", "least_change_taken_as_resolved": "7%"}, "dielectric constant κ": {"bar": "missed, with an error in a change of 37% (45% among films), against a bar of 15% and 90% for predicting no change", "least_change_taken_as_resolved": "57%"}, "Tauc gap": {"bar": "missed, with an error in a change of 23%, against a bar of 9% and 39% for predicting no change", "least_change_taken_as_resolved": "26%"}, "mean bond length": {"bar": "missed, with an error in a change of 2.7% among films, against a bar of 2% and 22% for predicting no change", "least_change_taken_as_resolved": "4%"}, "mean coordination number": {"bar": "missed, with an error in a change of 13% (15% among films), against a bar of 10% and 69% for predicting no change", "least_change_taken_as_resolved": "17%"}}}, "atoms_in_the_cell": {"Al": 7, "B": 23, "Mg": 8, "O": 59, "Si": 3}, "density_g_per_cm3": 2.363, "youngs_modulus_gpa": 56.159, "mean_coordination": 3.78, "mean_bond_length_angstrom": 1.652, "formation_energy_ev_per_atom": -2.753, "bulk_modulus_gpa": 37.093, "shear_modulus_gpa": 22.506, "failures": [], "structure_from_the_learned_potential": {"cubic_cell_side_angstrom": 10.541, "positions_angstrom": {"Al": [[10.396, 0.09, 5.263], [7.265, 6.543, 0.037], [4.46, 1.001, 8.646], [0.306, 9.631, 8.803], [5.955, 6.783, 4.108], [8.863, 9.176, 0.853], [1.384, 2.116, 4.344]], "B": [[1.647, 1.58, 8.98], [5.492, 3.624, 8.393], [0.284, 3.285, 7.787], [2.154, 7.686, 9.652], [4.987, 1.99, 6.223], [9.074, 9.298, 6.654], [4.168, 5.617, 1.919], [10.39, 5.454, 6.502], [0.268, 0.441, 1.227], [7.689, 3.687, 0.488], [4.981, 7.033, 6.122], [1.474, 8.889, 3.706], [6.976, 0.381, 10.013], [8.138, 7.694, 2.499], [0.841, 6.74, 4.695], [4.179, 9.186, 7.069], [6.968, 1.599, 5.058], [4.594, 7.939, 10.287], [2.869, 0.501, 6.046], [4.749, 10.436, 0.573], [8.642, 7.982, 8.638], [6.297, 3.67, 5.209], [3.919, 4.263, 10.464]], "Mg": [[7.486, 5.978, 7.324], [3.804, 8.432, 4.313], [6.259, 4.277, 2.304], [8.848, 2.093, 2.781], [7.22, 9.731, 4.088], [7.766, 2.755, 7.944], [8.541, 5.283, 4.354], [9.43, 1.818, 9.807]], "O": [[9.676, 2.615, 7.793], [9.349, 3.997, 3.145], [1.794, 7.632, 4.206], [4.465, 7.855, 7.085], [3.327, 9.7, 6.01], [5.736, 7.264, 10.354], [8.396, 9.007, 2.687], [3.678, 1.5, 6.506], [2.598, 9.438, 3.045], [0.371, 9.492, 4.041], [5.516, 0.651, 10.152], [0.684, 4.888, 1.489], [5.897, 1.012, 5.709], [5.213, 6.028, 2.626], [0.051, 6.081, 3.77], [8.439, 8.278, 7.308], [0.526, 4.52, 7.199], [10.309, 9.787, 7.057], [9.051, 5.447, 6.253], [4.456, 4.414, 1.205], [8.665, 9.883, 5.518], [1.568, 0.846, 5.779], [4.693, 9.976, 7.984], [8.367, 7.399, 1.133], [4.233, 0.566, 1.631], [10.266, 1.55, 4.277], [7.68, 0.994, 9.056], [2.893, 1.195, 9.296], [1.727, 8.689, 8.885], [7.38, 2.841, 5.641], [8.339, 3.419, 9.894], [1.264, 6.872, 10.35], [2.637, 4.618, 10.26], [9.366, 8.801, 9.45], [1.387, 3.787, 3.872], [7.424, 10.051, 0.382], [8.073, 6.809, 9.027], [3.485, 7.344, 9.755], [5.047, 3.256, 5.552], [7.165, 4.978, 0.694], [4.699, 3.778, 9.481], [6.469, 4.401, 7.936], [4.282, 6.657, 5.028], [2.854, 1.46, 3.65], [7.387, 2.852, 1.538], [5.422, 2.308, 7.832], [6.595, 4.65, 4.321], [10.535, 9.679, 0.959], [7.454, 1.146, 3.916], [4.419, 9.163, 0.367], [5.697, 8.562, 3.971], [0.546, 0.762, 9.249], [0.665, 6.5, 6.005], [9.835, 1.392, 1.186], [2.954, 6.208, 1.795], [1.429, 2.797, 8.402], [1.576, 0.817, 1.485], [6.317, 6.734, 6.022], [7.691, 6.795, 3.413]], "Si": [[1.847, 5.657, 0.698], [0.286, 4.593, 3.036], [2.818, 0.453, 2.424]]}}, "structure_relaxed_by_dft": {"cubic_cell_side_angstrom": 10.527, "positions_angstrom": {"Al": [[10.371, 0.109, 5.248], [7.27, 6.537, 0.039], [4.463, 0.989, 8.628], [0.318, 9.617, 8.755], [5.94, 6.733, 4.102], [8.866, 9.171, 0.872], [1.386, 2.132, 4.346]], "B": [[1.663, 1.572, 8.994], [5.49, 3.622, 8.377], [0.291, 3.274, 7.784], [2.163, 7.682, 9.604], [4.978, 1.992, 6.235], [9.035, 9.307, 6.636], [4.158, 5.61, 1.902], [10.381, 5.458, 6.516], [0.284, 0.423, 1.246], [7.694, 3.672, 0.476], [4.955, 6.982, 6.112], [1.472, 8.884, 3.706], [6.977, 0.381, 9.991], [8.122, 7.688, 2.513], [0.85, 6.732, 4.7], [4.158, 9.152, 7.064], [6.956, 1.603, 5.033], [4.605, 7.933, 10.266], [2.857, 0.495, 6.044], [4.759, 10.425, 0.578], [8.639, 7.988, 8.636], [6.265, 3.682, 5.195], [3.892, 4.251, 10.432]], "Mg": [[7.476, 5.979, 7.33], [3.782, 8.387, 4.307], [6.243, 4.269, 2.276], [8.831, 2.083, 2.767], [7.168, 9.719, 4.084], [7.768, 2.757, 7.944], [8.519, 5.266, 4.368], [9.43, 1.795, 9.785]], "O": [[9.673, 2.586, 7.762], [9.315, 3.994, 3.136], [1.802, 7.619, 4.194], [4.439, 7.821, 7.065], [3.31, 9.678, 6.0], [5.751, 7.258, 10.317], [8.369, 9.005, 2.7], [3.672, 1.487, 6.522], [2.6, 9.446, 3.053], [0.365, 9.468, 4.063], [5.519, 0.653, 10.132], [0.651, 4.908, 1.483], [5.886, 1.02, 5.691], [5.213, 6.027, 2.594], [0.042, 6.076, 3.786], [8.404, 8.294, 7.309], [0.528, 4.523, 7.221], [10.28, 9.793, 7.035], [9.041, 5.456, 6.261], [4.444, 4.399, 1.187], [8.628, 9.891, 5.499], [1.559, 0.854, 5.77], [4.676, 9.94, 7.984], [8.359, 7.397, 1.14], [4.246, 0.574, 1.639], [10.255, 1.556, 4.247], [7.679, 0.992, 9.027], [2.913, 1.193, 9.311], [1.736, 8.669, 8.81], [7.368, 2.858, 5.601], [8.36, 3.406, 9.871], [1.264, 6.887, 10.324], [2.604, 4.605, 10.247], [9.374, 8.81, 9.443], [1.377, 3.8, 3.866], [7.43, 10.039, 0.379], [8.093, 6.803, 9.023], [3.493, 7.347, 9.73], [5.026, 3.264, 5.562], [7.167, 4.965, 0.675], [4.663, 3.795, 9.429], [6.482, 4.392, 7.931], [4.261, 6.604, 5.008], [2.865, 1.48, 3.662], [7.373, 2.834, 1.52], [5.432, 2.294, 7.818], [6.557, 4.662, 4.297], [0.019, 9.633, 1.029], [7.435, 1.143, 3.889], [4.438, 9.149, 0.377], [5.675, 8.52, 3.978], [0.564, 0.74, 9.26], [0.675, 6.504, 6.014], [9.82, 1.366, 1.176], [2.94, 6.198, 1.784], [1.433, 2.788, 8.414], [1.588, 0.83, 1.492], [6.299, 6.69, 6.018], [7.684, 6.778, 3.42]], "Si": [[1.823, 5.661, 0.689], [0.266, 4.599, 3.032], [2.831, 0.473, 2.434]]}}, "run_times": ["melt and quench on the learned potential PET-MAD-S 1.6, 6 runs (98 to 101 atoms): 3,322 to 4,966 s each on 4 vCPUs (AMD EPYC, Intel Xeon).", "r²SCAN+rVV10 relaxation in VASP, 6 runs (98 to 101 atoms): 167 to 423 s each on 16 vCPUs (AMD EPYC, Intel Xeon).", "r²SCAN response to a field in VASP, 4 runs (98 to 101 atoms): 586 to 1,064 s each on 16 vCPUs (AMD EPYC, Intel Xeon).", "r²SCAN+rVV10 force constants in VASP, 4 runs (98 to 101 atoms): 297 to 602 s each on 16 vCPUs (AMD EPYC, Intel Xeon).", "r²SCAN+rVV10 elastic constants in VASP, 6 runs (98 to 101 atoms): 520 to 1,074 s each on 16 vCPUs (AMD EPYC, Intel Xeon).", "HSE06 levels in VASP, 4 runs (98 to 101 atoms): 86 to 131 s each on 16 vCPUs (AMD EPYC).", "r²SCAN optical spectrum in VASP, 4 runs (98 to 101 atoms): 293 to 522 s each on 16 vCPUs (AMD EPYC, Intel Xeon).", "r²SCAN response to a field in VASP (again, by damped steps, as the Born charges had missed their sum rule) (98 atoms): 978 s on 16 vCPUs (Intel Xeon)."]}